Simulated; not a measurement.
{"subject": "Diffusion of Ru as an interstitial along the Σ5 (210)[001] symmetric tilt boundary of TiN (rock salt)", "series": ["Interstitials diffusing along the Σ5 (210)[001] symmetric tilt boundary of TiN (rock salt), in which the moving element changes", "Diffusion of Ru as an interstitial along grain boundaries of TiN (rock salt), in which the boundary changes"], "method": "Plane-wave PAW r²SCAN, at a cutoff of 510 eV, with no spin–orbit coupling, zero-point energy, tunnelling or entropy. The periodic cell has 208 sites and one defect, 8.5 Å from its images. Its size is fixed, as are the atoms at its second boundary, 13.3 Å away. The perfect crystal's cell has 128 sites, and meshes that are about as dense. The perfect crystal's lowest form was also relaxed in r²SCAN in a cell of 432 sites. That changes its lowest energy by -0.20 eV in r²SCAN, and the segregation energies count from there. PBEsol and RPBE take r²SCAN's change. The perfect crystal's barriers are still the smaller cell's. A learned potential proposed the defect's forms and the hops between them, some of several atoms at once, within about 4.5 Å of the boundary. An optimiser of ours then relaxed on r²SCAN's forces the forms that might be lowest, and the forms and saddles of the lowest routes, aiming at 0.03 eV/Å, on 5 k-points and with a Gaussian smearing of 0.25 eV. Those runs had no spin. Hops in which atoms pass from site to site in a ring round the cell were left out. Each relaxed hop was traced from end to end, in steps that move no atom by more than about 1 Å, so a short one may have no points but its ends and its top. No frequencies were calculated. Each energy is a single point on 28 k-points, with a search for lower electronic states, extrapolated from a smearing of 0.15 eV. There the program solves a few k-points and interpolates to the rest, and the search's trials take a coarser mesh. The other methods are such single points on r²SCAN's deciding structures, on 28 k-points, scaled to their own volume of TiN: PBEsol (480 eV, lengths × 0.9931) and RPBE (480 eV, lengths × 1.01). Lengths, charges and moments are r²SCAN's. A route is a chain of hops that carries Ru on without end, at least partly along the named direction, and its migration barrier is its highest point over that defect's lowest form. Each migration barrier counts from the lowest state in its own cell, so where the boundary binds the mover it can have a higher one than the crystal and still carry more.", "known_errors": "In random cases without a gap, a second search, twice as hard and on another potential, changed the easiest direction's value by 0.03 eV on average (2% of the mean value), and by over 0.1 eV in 4 of 32, and the other direction's by 0.02 eV on average (1% of the mean value), and by over 0.1 eV in 3 of 32. In tests, mostly of metals' grain boundaries, a new search in a cell of about twice the area changed the easiest direction's value by 0.15 eV on average (8% of the mean value), and by over 0.1 eV in 7 of 12, and the other direction's by 0.13 eV on average (6% of the mean value), and by over 0.1 eV in 3 of 11. One ordered boundary or interface at 0 K isn't a real one, which is more disordered and has many routes. ", "lab_check": "Too few measurements could be compared to pass or fail our migration barriers in conducting compounds. The mean error of r²SCAN was 1.56 eV for 3 loosely measured activation energies of guests in films of TiN (205% of their size, with all of ours too high). Such measurements disagree widely, and a film may have open gaps between its grains.", "clean_boundary": {"method": "r²SCAN", "crystal": "rock salt", "sigma": 5, "disorientation_deg": 36.87, "energy_J_m2": 1.81, "excess_volume_A": 0.96, "work_of_separation_J_m2": 2.73, "roomiest_hole_radius_A": 2.38, "roomiest_hole_radius_in_the_bulk_A": 1.83, "repeat_in_coincidence_cells": 1, "found_by": "A search of 659 trials on interatomic potentials, ranked by the learned PET-MAD, varied the grains' slide, the boundary's number of atoms and its repeat, at the crystal's composition. r²SCAN relaxed the lowest candidates, and this is the lowest of those that ended soundly, or the simplest that ties with it."}, "doubts": ["Some of these results are doubtful; see the notes after them."], "in_the_perfect_crystal": [{"defect": "Ru as an interstitial", "searched": {"PET-MAD": {"starts": 22, "forms": 2, "paths": 54}, "r²SCAN": {"forms": 1, "paths": 1}}, "forms": [{"form": "A", "Ru": {"neighbours_A": {"N": [1.96, 1.96, 1.96], "Ti": [2.05]}, "next_atom_beyond_those_A": 2.41, "Voronoi_volume_A3": 9.4, "Bader_charge_e": 0.15}, "atoms_between_sites": ["Ru", "Ti"], "host_atoms_well_off_their_sites": 1, "over_the_lowest_form_eV": {"r²SCAN": 0.0}}], "main_hops": [{"hop": 1, "between_forms": ["A", "A"], "atoms_that_move_A": [["Ru", 1.73], ["Ti", 0.83], ["Ti", 0.82]], "Ru_at_the_top": {"neighbours_A": {"N": [1.91, 1.91], "Ti": [1.98]}, "next_atom_beyond_those_A": 2.27, "Voronoi_volume_A3": 9.3, "Bader_charge_e": -0.0}, "top_over_its_two_ends_eV": {"r²SCAN": [0.67, 0.67]}, "top_over_the_lowest_form_eV": {"r²SCAN": 0.67}}], "lowest_route_in_any_direction": {"hops_in_a_repeat": 2, "repeat_A": 3.0, "highest_hop": 1, "migration_barrier_eV": {"r²SCAN": 0.67, "PBEsol": 0.71, "RPBE": 0.68}}}], "at_the_boundary": [{"defect": "Ru as an interstitial", "searched": {"PET-MAD": {"starts": 61, "forms": 30, "paths": 616}, "r²SCAN": {"forms": 6, "paths": 7, "further_tops_looked_at": 24}}, "forms": [{"form": "A", "Ru": {"height_A": 0.46, "neighbours_A": {"N": [1.98, 2.05]}, "next_atom_beyond_those_A": 2.43, "Voronoi_volume_A3": 14.3, "Bader_charge_e": -0.72}, "over_the_lowest_form_eV": {"r²SCAN": 0.0}}, {"form": "B", "Ru": {"height_A": 0.69, "neighbours_A": {"N": [2.01, 2.04, 2.14, 2.17]}, "next_atom_beyond_those_A": 2.65, "Voronoi_volume_A3": 12.6, "Bader_charge_e": 0.53}, "antisites": ["Ru on Ti"], "atoms_between_sites": ["Ti"], "host_atoms_well_off_their_sites": 1, "over_the_lowest_form_eV": {"r²SCAN": 3.5}}, {"form": "C", "Ru": {"height_A": 0.93, "neighbours_A": {"N": [2.04, 2.09, 2.09, 2.26]}, "next_atom_beyond_those_A": 2.59, "Voronoi_volume_A3": 12.9, "Bader_charge_e": 0.42}, "antisites": ["Ru on Ti"], "atoms_between_sites": ["Ti"], "host_atoms_well_off_their_sites": 1, "over_the_lowest_form_eV": {"r²SCAN": 3.95}}], "main_hops": [{"hop": 1, "between_forms": ["A", "A"], "atoms_that_move_A": [["Ru", 2.31]], "Ru_at_the_top": {"height_A": 0.06, "neighbours_A": {"N": [2.13, 2.28, 2.66], "Ti": [2.41, 2.44, 2.71, 2.74]}, "next_atom_beyond_those_A": 2.77, "Voronoi_volume_A3": 14.0, "Bader_charge_e": -0.44}, "top_over_its_two_ends_eV": {"r²SCAN": [0.28, 0.28]}, "top_over_the_lowest_form_eV": {"r²SCAN": 0.28}}, {"hop": 2, "between_forms": ["B", "C"], "atoms_that_move_A": [["Ti", 1.49], ["Ru", 1.13]], "Ru_at_the_top": {"height_A": 1.0, "neighbours_A": {"N": [2.08, 2.08, 2.11, 2.2, 2.4]}, "next_atom_beyond_those_A": 2.77, "Voronoi_volume_A3": 12.4, "Bader_charge_e": 0.5}, "top_over_its_two_ends_eV": {"r²SCAN": [0.55, 0.1]}, "top_over_the_lowest_form_eV": {"r²SCAN": 4.05}}, {"hop": 3, "between_forms": ["C", "A"], "atoms_that_move_A": [["Ti", 2.12], ["Ru", 2.03]], "Ru_at_the_top": {"height_A": 0.76, "neighbours_A": {"N": [2.02, 2.05, 2.14]}, "next_atom_beyond_those_A": 2.42, "Voronoi_volume_A3": 13.7, "Bader_charge_e": 0.18}, "top_over_its_two_ends_eV": {"r²SCAN": [0.1, 4.05]}, "top_over_the_lowest_form_eV": {"r²SCAN": 4.05}}, {"hop": 4, "between_forms": ["A", "B"], "atoms_that_move_A": [["Ti", 3.37], ["Ru", 3.23]], "Ru_at_the_top": {"height_A": 0.19, "neighbours_A": {"N": [2.01, 2.22, 2.25, 2.54], "Ti": [2.42, 2.51, 2.56]}, "next_atom_beyond_those_A": 2.84, "Voronoi_volume_A3": 13.4, "Bader_charge_e": -0.02}, "top_over_its_two_ends_eV": {"r²SCAN": [4.9, 1.4]}, "top_over_the_lowest_form_eV": {"r²SCAN": 4.9}}], "lowest_route_along_[001]": {"hops_in_a_repeat": 2, "repeat_A": {"[001]": 4.23, "[1-20]": 0.0}, "highest_hop": 1, "migration_barrier_eV": {"r²SCAN": 0.28, "PBEsol": 0.22, "RPBE": 0.28}}, "lowest_route_along_[1-20]": {"hops_in_a_repeat": 3, "repeat_A": {"[001]": 2.12, "[1-20]": 4.73}, "highest_hop": 4, "migration_barrier_eV": {"r²SCAN": 4.9, "PBEsol": 4.8, "RPBE": 4.5}}}], "result": {"in the perfect crystal": {"migration_barrier_eV": {"r²SCAN": 0.67, "PBEsol": 0.71, "RPBE": 0.68}}, "along [001]": {"migration_barrier_eV": {"r²SCAN": 0.28, "PBEsol": 0.22, "RPBE": 0.28}}, "along [1-20]": {"migration_barrier_eV": {"r²SCAN": 4.9, "PBEsol": 4.8, "RPBE": 4.5}}, "segregation_energy_eV_negative_if_bound": {"r²SCAN": -8.1, "PBEsol": -8.11, "RPBE": -7.23}, "easiest_top_over_the_lowest_state_in_the_perfect_crystal_eV": {"r²SCAN": -7.82, "PBEsol": -7.89, "RPBE": -6.95}, "easiest_direction_less_the_perfect_crystal_eV": {"r²SCAN": -0.39, "PBEsol": -0.49, "RPBE": -0.4}, "agreement": "The methods agree on the sign. In r²SCAN, PBEsol and RPBE the migration barrier is lower along the boundary. They span 0.10 eV, or 20% of the largest.", "with_the_segregation_energy_counted": {"about": "That difference plus the segregation energy is the change in the activation energy of the flux that this defect carries, while it's dilute and in equilibrium with the perfect crystal. A strongly bound one soon fills its sites, and then gains less. Another defect may carry more.", "easiest_direction_less_the_perfect_crystal_eV": {"r²SCAN": -8.49, "PBEsol": -8.6, "RPBE": -7.63}, "agreement": "The methods agree on the sign. In r²SCAN, PBEsol and RPBE that flux has a lower activation energy along the boundary. They span 0.97 eV, or 11% of the largest."}, "log10_rates": {"about": "The common logarithm of (kT/h) exp(−E/kT), per second, with that migration barrier as E. The prefactor is assumed, and entropies and correlation are left out, so it may be off by a few powers of ten. It's for a defect that is already there.", "at_100_C": {"easiest direction": {"r²SCAN": 9.1, "PBEsol": 9.9, "RPBE": 9.1, "spread": 0.8}, "perfect crystal": {"r²SCAN": 3.8, "PBEsol": 3.3, "RPBE": 3.7, "spread": 0.5}}, "at_400_C": {"easiest direction": {"r²SCAN": 11.1, "PBEsol": 11.5, "RPBE": 11.1, "spread": 0.4}, "perfect crystal": {"r²SCAN": 8.1, "PBEsol": 7.8, "RPBE": 8.1, "spread": 0.3}}}}, "structures": {"of": "Ru as an interstitial, at the boundary, relaxed in r²SCAN", "cell_A": [[8.4644, 0.0, 0.0], [0.0, 9.4634, 0.0], [0.0, 0.0, 26.5286]], "boundary_at_z_A": 13.26, "symbols": "N Ti N N Ti N N Ti N N Ti N N Ti N N Ti N N Ti N N Ti N Ti Ti N N Ti N Ti Ti N N Ti N Ti Ti N Ti N N Ti Ti N Ti N N Ti N Ti Ti N N Ti N Ti Ti N N Ti N Ti Ti N Ti N N Ti Ti Ti Ti N N Ti N Ti Ti N N Ti N Ti Ti N Ti N N Ti Ti N Ti N N Ti N Ti Ti N N Ti N Ti Ti N N Ti N Ti Ti N Ti N N Ti Ti Ti Ti N N Ti N Ti Ti N N Ti N Ti Ti N Ti N N Ti Ti N Ti N N Ti N Ti Ti N N Ti N Ti Ti N N Ti N Ti Ti N Ti N N Ti Ti Ti Ti N N Ti N Ti Ti N N Ti N Ti Ti N Ti N N Ti Ti N Ti N N Ti N Ti Ti N N Ti N Ti Ti N N Ti N Ti Ti N Ti N N Ti Ti Ru", "lowest_form_A": [[0.0, 4.19, 0.98], [2.12, 4.11, 1.01], [2.12, 2.37, 1.88], [0.0, 2.37, 24.65], [0.0, 4.11, 25.52], [2.12, 4.19, 25.55], [4.23, 4.19, 0.98], [6.35, 4.11, 1.01], [6.35, 2.37, 1.88], [4.23, 2.37, 24.65], [4.23, 4.11, 25.52], [6.35, 4.19, 25.55], [2.12, 8.93, 0.98], [4.23, 8.84, 1.01], [4.23, 7.1, 1.88], [2.12, 7.1, 24.65], [2.12, 8.84, 25.52], [4.23, 8.93, 25.55], [6.35, 8.93, 0.98], [8.46, 8.84, 1.01], [8.46, 7.1, 1.88], [6.35, 7.1, 24.65], [6.35, 8.84, 25.52], [8.46, 8.93, 25.55], [0.0, 2.43, 2.04], [2.12, 0.57, 2.76], [0.0, 0.48, 2.8], [-0.0, 3.34, 3.78], [2.12, 3.36, 3.81], [2.12, 1.45, 4.72], [-0.0, 1.41, 4.73], [-0.0, 4.27, 5.65], [2.12, 4.29, 5.7], [-0.0, 2.4, 6.62], [2.12, 2.4, 6.62], [2.11, 0.52, 7.53], [-0.0, 0.51, 7.54], [-0.0, 3.38, 8.52], [2.12, 3.36, 8.51], [2.07, 1.44, 9.41], [-0.0, 1.47, 9.46], [-0.0, 4.32, 10.41], [2.13, 4.23, 10.46], [-0.0, 2.48, 11.45], [2.14, 2.42, 11.31], [2.11, 0.71, 12.25], [-0.0, 0.5, 12.23], [2.11, 0.47, 14.25], [-0.0, 0.61, 14.22], [-0.0, 2.23, 15.39], [2.11, 2.31, 15.28], [-0.0, 4.17, 16.16], [2.12, 4.22, 16.12], [2.12, 1.36, 17.06], [-0.0, 1.29, 17.12], [-0.0, 3.26, 18.03], [2.12, 3.29, 18.04], [2.13, 0.44, 18.96], [-0.0, 0.44, 19.0], [2.12, 2.33, 19.92], [-0.0, 2.34, 19.92], [-0.0, 4.24, 20.82], [2.12, 4.22, 20.87], [2.11, 1.37, 21.79], [-0.0, 1.4, 21.82], [-0.0, 3.33, 22.72], [2.12, 3.31, 22.75], [2.12, 0.46, 23.73], [-0.0, 0.56, 23.77], [2.12, 2.41, 24.49], [4.23, 2.43, 2.04], [6.35, 0.57, 2.76], [4.23, 0.48, 2.8], [4.23, 3.34, 3.78], [6.35, 3.36, 3.81], [6.35, 1.45, 4.72], [4.23, 1.41, 4.73], [4.23, 4.27, 5.66], [6.35, 4.29, 5.7], [4.23, 2.4, 6.62], [6.35, 2.4, 6.62], [6.35, 0.52, 7.53], [4.23, 0.53, 7.58], [4.23, 3.39, 8.5], [6.35, 3.36, 8.51], [6.39, 1.44, 9.41], [4.23, 1.47, 9.46], [4.23, 4.33, 10.44], [6.33, 4.23, 10.46], [4.23, 2.37, 11.18], [6.32, 2.42, 11.31], [6.35, 0.71, 12.25], [4.23, 0.63, 12.27], [6.34, 0.47, 14.25], [4.23, 0.59, 14.27], [4.23, 2.32, 15.15], [6.35, 2.31, 15.28], [4.23, 4.13, 16.05], [6.34, 4.22, 16.12], [6.35, 1.36, 17.06], [4.23, 1.33, 17.1], [4.23, 3.26, 18.01], [6.34, 3.29, 18.04], [6.33, 0.44, 18.96], [4.23, 0.44, 18.99], [6.35, 2.33, 19.91], [4.23, 2.34, 19.91], [4.23, 4.24, 20.82], [6.34, 4.22, 20.87], [6.35, 1.36, 21.79], [4.23, 1.4, 21.81], [4.23, 3.33, 22.72], [6.35, 3.31, 22.75], [6.35, 0.46, 23.73], [4.23, 0.56, 23.77], [6.35, 2.41, 24.49], [2.12, 7.16, 2.04], [4.23, 5.3, 2.77], [2.12, 5.21, 2.8], [2.12, 8.07, 3.78], [4.23, 8.09, 3.81], [4.23, 6.18, 4.72], [2.12, 6.14, 4.72], [2.12, 9.01, 5.66], [4.23, 9.02, 5.7], [2.12, 7.13, 6.61], [4.23, 7.13, 6.61], [4.23, 5.24, 7.53], [2.11, 5.26, 7.58], [2.12, 8.13, 8.5], [4.23, 8.09, 8.51], [4.23, 6.19, 9.42], [2.12, 6.2, 9.45], [2.12, 9.07, 10.45], [4.23, 8.97, 10.46], [2.1, 7.12, 11.18], [4.23, 7.17, 11.35], [4.23, 5.44, 12.22], [2.14, 5.39, 12.24], [4.23, 5.22, 14.22], [2.12, 5.27, 14.25], [2.11, 7.02, 15.17], [4.23, 7.0, 15.32], [2.12, 8.88, 16.03], [4.23, 8.94, 16.07], [4.23, 6.1, 17.06], [2.12, 6.08, 17.1], [2.12, 8.0, 18.01], [4.23, 8.03, 18.01], [4.23, 5.19, 18.94], [2.12, 5.17, 19.0], [4.23, 7.07, 19.91], [2.12, 7.07, 19.91], [2.12, 8.96, 20.83], [4.23, 8.95, 20.86], [4.23, 6.09, 21.8], [2.12, 6.14, 21.81], [2.12, 8.06, 22.72], [4.23, 8.04, 22.75], [4.23, 5.19, 23.73], [2.12, 5.29, 23.76], [4.23, 7.14, 24.5], [6.35, 7.16, 2.03], [8.46, 5.3, 2.77], [6.35, 5.21, 2.8], [6.35, 8.07, 3.78], [8.46, 8.09, 3.81], [8.46, 6.18, 4.71], [6.35, 6.14, 4.72], [6.35, 9.01, 5.66], [8.46, 9.01, 5.69], [6.35, 7.13, 6.61], [8.46, 7.13, 6.61], [8.46, 5.23, 7.53], [6.35, 5.26, 7.58], [6.34, 8.13, 8.5], [8.46, 8.1, 8.5], [8.46, 6.19, 9.39], [6.35, 6.2, 9.45], [6.34, 9.07, 10.45], [8.46, 9.02, 10.47], [6.37, 7.12, 11.18], [8.46, 7.17, 11.31], [8.46, 5.39, 12.17], [6.32, 5.39, 12.24], [8.46, 5.3, 14.22], [6.34, 5.27, 14.25], [6.35, 7.02, 15.17], [8.46, 6.99, 15.32], [6.34, 8.88, 16.03], [8.46, 8.93, 16.06], [8.46, 6.1, 17.08], [6.34, 6.08, 17.1], [6.35, 8.0, 18.0], [8.46, 8.0, 18.04], [8.46, 5.2, 18.96], [6.34, 5.17, 19.0], [8.46, 7.07, 19.92], [6.35, 7.07, 19.91], [6.35, 8.96, 20.83], [8.46, 8.95, 20.86], [8.46, 6.09, 21.8], [6.35, 6.14, 21.81], [6.35, 8.06, 22.72], [8.46, 8.04, 22.76], [8.46, 5.2, 23.73], [6.35, 5.29, 23.76], [8.46, 7.14, 24.5], [-0.01, 3.31, 13.73]], "top_of_the_easiest_route_A": [[0.0, 4.19, 0.98], [2.12, 4.11, 1.01], [2.12, 2.37, 1.88], [0.0, 2.37, 24.65], [0.0, 4.11, 25.52], [2.12, 4.19, 25.55], [4.23, 4.19, 0.98], [6.35, 4.11, 1.01], [6.35, 2.37, 1.88], [4.23, 2.37, 24.65], [4.23, 4.11, 25.52], [6.35, 4.19, 25.55], [2.12, 8.93, 0.98], [4.23, 8.84, 1.01], [4.23, 7.1, 1.88], [2.12, 7.1, 24.65], [2.12, 8.84, 25.52], [4.23, 8.93, 25.55], [6.35, 8.93, 0.98], [8.46, 8.84, 1.01], [8.46, 7.1, 1.88], [6.35, 7.1, 24.65], [6.35, 8.84, 25.52], [8.46, 8.93, 25.55], [-0.0, 2.42, 2.04], [2.11, 0.56, 2.77], [-0.0, 0.47, 2.8], [-0.01, 3.32, 3.78], [2.11, 3.34, 3.82], [2.1, 1.41, 4.72], [-0.01, 1.38, 4.75], [-0.02, 4.23, 5.66], [2.1, 4.25, 5.72], [-0.02, 2.35, 6.63], [2.1, 2.35, 6.62], [2.09, 0.46, 7.56], [-0.03, 0.46, 7.58], [-0.02, 3.31, 8.51], [2.09, 3.29, 8.54], [2.08, 1.37, 9.45], [-0.03, 1.38, 9.46], [-0.04, 4.24, 10.41], [2.07, 4.16, 10.51], [-0.12, 2.31, 11.25], [2.09, 2.36, 11.39], [2.1, 0.61, 12.29], [-0.05, 0.4, 12.24], [2.17, 0.44, 14.28], [0.04, 0.69, 14.21], [0.04, 2.43, 15.11], [2.23, 2.37, 15.27], [0.04, 4.21, 16.01], [2.16, 4.29, 16.12], [2.15, 1.42, 17.07], [0.04, 1.42, 17.07], [0.03, 3.33, 17.99], [2.13, 3.35, 18.02], [2.14, 0.49, 18.95], [0.02, 0.5, 18.97], [2.13, 2.38, 19.9], [0.02, 2.38, 19.91], [0.02, 4.27, 20.81], [2.13, 4.26, 20.87], [2.13, 1.4, 21.78], [0.01, 1.43, 21.8], [0.01, 3.35, 22.71], [2.12, 3.33, 22.75], [2.12, 0.48, 23.72], [0.0, 0.57, 23.76], [2.12, 2.42, 24.48], [4.23, 2.42, 2.04], [6.34, 0.56, 2.77], [4.23, 0.47, 2.81], [4.22, 3.32, 3.78], [6.34, 3.34, 3.82], [6.34, 1.41, 4.72], [4.22, 1.37, 4.74], [4.22, 4.23, 5.67], [6.33, 4.25, 5.71], [4.21, 2.35, 6.63], [6.33, 2.35, 6.63], [6.33, 0.45, 7.54], [4.21, 0.47, 7.61], [4.2, 3.32, 8.52], [6.32, 3.28, 8.52], [6.31, 1.35, 9.43], [4.2, 1.39, 9.48], [4.2, 4.24, 10.47], [6.32, 4.16, 10.48], [4.24, 2.3, 11.23], [6.3, 2.32, 11.38], [6.32, 0.57, 12.25], [4.21, 0.52, 12.29], [6.37, 0.58, 14.24], [4.25, 0.62, 14.29], [4.28, 2.37, 15.16], [6.35, 2.34, 15.3], [4.27, 4.2, 16.06], [6.38, 4.29, 16.07], [6.38, 1.43, 17.05], [4.27, 1.4, 17.1], [4.26, 3.32, 18.01], [6.39, 3.36, 18.0], [6.37, 0.51, 18.92], [4.25, 0.49, 18.99], [6.37, 2.38, 19.9], [4.25, 2.38, 19.9], [4.25, 4.27, 20.82], [6.36, 4.25, 20.86], [6.36, 1.39, 21.79], [4.24, 1.43, 21.8], [4.24, 3.35, 22.71], [6.36, 3.33, 22.74], [6.35, 0.48, 23.72], [4.24, 0.57, 23.76], [6.35, 2.42, 24.48], [2.12, 7.15, 2.04], [4.23, 5.3, 2.77], [2.11, 5.2, 2.81], [2.11, 8.05, 3.78], [4.22, 8.07, 3.81], [4.22, 6.15, 4.72], [2.11, 6.11, 4.74], [2.1, 8.97, 5.67], [4.22, 8.98, 5.72], [2.1, 7.08, 6.62], [4.21, 7.08, 6.62], [4.21, 5.19, 7.54], [2.09, 5.2, 7.6], [2.09, 8.05, 8.51], [4.21, 8.02, 8.53], [4.21, 6.1, 9.44], [2.09, 6.11, 9.47], [2.09, 8.97, 10.47], [4.2, 8.89, 10.48], [2.08, 7.02, 11.2], [4.21, 7.07, 11.37], [4.22, 5.35, 12.26], [2.12, 5.3, 12.3], [4.24, 5.31, 14.26], [2.15, 5.35, 14.3], [2.13, 7.1, 15.19], [4.24, 7.07, 15.33], [2.13, 8.95, 16.05], [4.26, 9.01, 16.09], [4.26, 6.16, 17.07], [2.15, 6.15, 17.11], [2.13, 8.06, 18.02], [4.26, 8.09, 18.02], [4.25, 5.23, 18.94], [2.14, 5.21, 18.99], [4.25, 7.11, 19.91], [2.13, 7.11, 19.91], [2.13, 9.0, 20.82], [4.25, 8.99, 20.87], [4.24, 6.12, 21.79], [2.13, 6.16, 21.81], [2.12, 8.08, 22.71], [4.24, 8.06, 22.75], [4.24, 5.21, 23.72], [2.12, 5.3, 23.76], [4.24, 7.15, 24.49], [6.34, 7.15, 2.04], [8.46, 5.29, 2.77], [6.34, 5.2, 2.8], [6.34, 8.05, 3.78], [8.46, 8.07, 3.82], [8.45, 6.14, 4.72], [6.34, 6.1, 4.74], [6.33, 8.96, 5.66], [8.45, 8.98, 5.71], [6.33, 7.08, 6.62], [8.45, 7.08, 6.62], [8.44, 5.18, 7.54], [6.33, 5.2, 7.59], [6.33, 8.05, 8.51], [8.44, 8.02, 8.52], [8.43, 6.1, 9.42], [6.32, 6.12, 9.47], [6.32, 8.96, 10.44], [8.44, 8.9, 10.49], [6.33, 7.02, 11.2], [8.45, 7.05, 11.35], [8.42, 5.29, 12.26], [6.33, 5.25, 12.28], [8.45, 5.38, 14.26], [6.35, 5.4, 14.29], [6.36, 7.13, 15.17], [8.49, 7.08, 15.33], [6.38, 8.94, 16.05], [8.49, 9.03, 16.05], [8.49, 6.16, 17.07], [6.37, 6.15, 17.1], [6.37, 8.06, 18.0], [8.48, 8.1, 18.03], [8.48, 5.24, 18.93], [6.37, 5.22, 18.99], [8.48, 7.11, 19.91], [6.37, 7.12, 19.9], [6.36, 9.01, 20.81], [8.48, 8.99, 20.86], [8.47, 6.13, 21.79], [6.36, 6.16, 21.8], [6.36, 8.08, 22.72], [8.47, 8.06, 22.74], [8.47, 5.21, 23.72], [6.35, 5.3, 23.76], [8.46, 7.15, 24.48], [1.16, 2.98, 13.2]]}, "notes_on_the_results": {"doubts": ["For Ru as an interstitial, at the boundary: its route along [1-20] passes a form with an atom on another element's site, and such routes weren't sought systematically.", "For Ru as an interstitial, at the boundary: its highest hop along [1-20] moves 2 atoms at once, by 6.6 Å in all, in a cell only 8.5 Å wide, so its barrier may depend on that width.", "For Ru as an interstitial, in the perfect crystal: its lowest form also has Ti of the clean cell over 0.7 Å from any site, as when the guest pushes an atom aside or takes its place."]}, "run_times": ["search for forms and paths on the learned potential PET-MAD (209 atoms): 8,324 s on 16 vCPUs (AMD EPYC).", "r²SCAN relaxations of forms, paths and saddles in the DFT code, 13 runs (209 atoms): 26 to 236 s each on one H100.", "force constants on the learned potential PET-MAD, from which DFT's optimiser starts, 8 runs (209 atoms): 44 to 164 s each on 8 vCPUs (AMD EPYC, Intel Xeon).", "search for forms and paths on the learned potential PET-MAD, 16 runs (129 to 209 atoms): 2 to 4,594 s each on 8 vCPUs (AMD EPYC, Intel Xeon).", "r²SCAN single point, with a search for lower electronic states, in the DFT code, 12 runs (129 to 433 atoms): 31 to 145 s each on one H100.", "PBEsol stresses of the perfect crystal, for its lattice, in the DFT code (2 atoms): 5 s on 16 vCPUs (AMD EPYC).", "PBEsol single point, with a search for lower electronic states, in the DFT code, 5 runs (129 to 209 atoms): 20 to 38 s each on one H100.", "RPBE stresses of the perfect crystal, for its lattice, in the DFT code (2 atoms): 5 s on 16 vCPUs (AMD EPYC).", "RPBE single point, with a search for lower electronic states, in the DFT code, 5 runs (129 to 209 atoms): 20 to 39 s each on one H100.", "r²SCAN single point, with a search for lower electronic states, in the DFT code, 2 runs (128 to 208 atoms): 316 to 851 s each on 16 vCPUs (AMD EPYC).", "PBEsol single point, with a search for lower electronic states, in the DFT code, 2 runs (128 to 208 atoms): 151 to 520 s each on 16 vCPUs (AMD EPYC).", "RPBE single point, with a search for lower electronic states, in the DFT code, 2 runs (128 to 208 atoms): 141 to 496 s each on 16 vCPUs (AMD EPYC).", "r²SCAN relaxations of forms, paths and saddles in the DFT code, 4 runs (129 atoms): 473 to 2,273 s each on 8 vCPUs (AMD EPYC 9755).", "r²SCAN relaxation (129 atoms): 266 s on 8 vCPUs (AMD EPYC 9755).", "r²SCAN relaxation (433 atoms): 30 s on one H100."]}